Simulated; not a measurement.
{"series": "The hop of an interstitial Au in crystals with a gap, at the charge +1", "what_changes": "the host", "about": "These values are gathered from the members' own records, and the series may have further members that aren't given here. A pair of members is compared in the methods that have both. The methods disagree on it if two put it in opposite orders, each by more than any stated margin, and it's otherwise too close to tell if one is within that margin. Signs are counted likewise. A percentage is null where the mean size is within the margin. Agreement between methods doesn't show that they're right.", "quantities": [{"quantity": "the migration volume, in Å³", "methods_and_checks": ["Plane-wave PAW DFT, from supercells' stresses, with each method on its own lattice. This kind missed its check against measurements. The main methods missed five measured migration volumes, all small, by 93% of their mean size on average. Only one was in a host with a gap, germanium, where r²SCAN has the right sign but over twice the size. No saddle's anisotropy was checked. A migration volume can depend on the supercell's size, mostly in oxides and Ge. In r²SCAN a larger supercell changed 13 of 77 migration volumes by over 10% and 0.5 Å³, with a median of 19% among those. Ten of them were among the 32 in oxides, and two among the five in Ge."], "members": [{"member": "3C-SiC", "note": "In its lowest form the added Au has taken a site of Si, and the atom between the sites is the Si that it ousted.", "PBEsol": 1.6}, {"member": "4H-SiC", "r²SCAN": 2.6, "HSE06": 2.7}, {"member": "In0.5Ga0.5As ordered in (001) planes", "PBEsol": -6.4}, {"member": "SiGe ordered as zinc blende", "r²SCAN": -3.1, "PBEsol": -3.1}, {"member": "anatase TiO2"}, {"member": "bixbyite In2O3"}, {"member": "bixbyite Sc2O3"}, {"member": "bixbyite Y2O3"}, {"member": "crystalline InGaZnO4 with Ga and Zn ordered"}, {"member": "diamond", "note": "The atom that moves most is C. In its lowest form the added Au has taken a site of C, and the lattice nearby has made room for the C that it ousted.", "r²SCAN": 0.7, "HSE06": 0.7, "PBEsol": 0.7}, {"member": "fluorite-type CaF2", "r²SCAN": 9.0, "HSE06": 10.2, "PBEsol": 9.3}, {"member": "germanium", "r²SCAN": -2.7, "HSE06": -2.7}, {"member": "hexagonal La2O3"}, {"member": "orthorhombic Si2N2O"}, {"member": "quartz-type GeO2"}, {"member": "rock-salt MgO"}, {"member": "rutile GeO2"}, {"member": "rutile SnO2"}, {"member": "silicon", "r²SCAN": -3.9, "HSE06": -3.5, "PBEsol": -3.5}, {"member": "wurtzite AlN", "HSE06": 1.9}, {"member": "wurtzite BeO"}, {"member": "wurtzite GaN"}, {"member": "wurtzite ZnO"}, {"member": "zinc-blende AlAs", "r²SCAN": -3.4, "HSE06": -3.5}, {"member": "zinc-blende BAs", "r²SCAN": 5.0, "HSE06": 4.8, "PBEsol": 4.3}, {"member": "zinc-blende BN", "note": "In its lowest form the added Au has taken a site of N, and the lattice nearby has made room for the N that it ousted.", "r²SCAN": 2.7, "HSE06": 2.5, "PBEsol": 2.6}, {"member": "zinc-blende CdTe", "r²SCAN": -4.6, "PBEsol": -6.4}, {"member": "zinc-blende GaP", "r²SCAN": -0.7}, {"member": "zinc-blende GaSb", "HSE06": -2.5}, {"member": "zinc-blende InP", "r²SCAN": -1.9, "HSE06": -2.4, "PBEsol": -2.5}, {"member": "zinc-blende ZnS", "r²SCAN": -4.8}, {"member": "zircon-type HfSiO4"}, {"member": "zircon-type ZrSiO4", "r²SCAN": 0.0}, {"member": "α-Al2O3", "note": "The atom that moves most is Al."}, {"member": "α-quartz"}, {"member": "β-Ga2O3"}, {"member": "β-Si3N4"}, {"member": "θ-Al2O3", "note": "The atom that moves most is Al."}]}]}